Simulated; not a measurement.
{"formula": "ZrO2", "space_group": "P2_1/c", "property": "point defect", "of": {"defect": "N on O's site", "site": ["O", "4e", 0.0503, 0.7573, 0.0222]}, "method": {"name": "r²SCAN supercell at one k-point, searched from several starting structures in PBEsol, relaxed in VASP, given its energies by single points in our DFT code, corrected for its size, and set against HSE06's band edges", "program": "VASP 6.6.1 for the supercells' structures, with our DFT code for their energies, our DFT code for the band edges and the permittivity, and pydefect 0.10.1 for the correction", "known_error": "Twenty-four acceptors' levels were 0.26 eV from measured ones on average, and mostly too deep; formation energies were 0.5 eV off for Schottky and Frenkel pairs, nearly all in halides, and a like calculation of neutral oxygen vacancies was 0.8 eV off. All those tests but the oxygen vacancies' had VASP's energies for the supercells, and not our DFT code's. The cells weren't relaxed again in our DFT code, which would usually change the energies only slightly. A capture's relaxation and emission peak are more sensitive to that."}, "notes": ["The remaining notes are on the crystal's structure and ground state.", "The gap in r²SCAN is typically 20 to 30% too narrow, by our tests."], "caution": "Some of these results are doubtful; see the notes after them.", "structure": {"cell": {"a": 5.154, "b": 5.226, "c": 5.331, "beta": 99.41}, "sites": [["Zr", "4e", 0.2239, 0.0421, 0.2903], ["O", "4e", 0.0503, 0.7573, 0.0222], ["O", "4e", 0.4311, 0.1671, 0.6554]], "relaxed_in": "r²SCAN", "starting_structure": "a calculated one from the Open Quantum Materials Database"}, "values": {"host_band_gap_eV": 5.21, "stable_charges": null, "transition_levels": [{"charges": "+3/+2", "above_valence_band_eV": null, "below_conduction_band_eV": null}, {"charges": "+2/+1", "above_valence_band_eV": null, "below_conduction_band_eV": null}, {"charges": "+1/-1", "above_valence_band_eV": null, "below_conduction_band_eV": null}], "formation_energy_with_fermi_level_at_valence_band_top_eV": {"+3": null, "+2": null, "+1": null, "0": 2.5, "-1": 3.94}, "formation_energy_with_fermi_level_in_mid_gap_eV": 1.34, "growth_for_these_energies": {"favours_the_defect": "most", "chemical_potentials_from_elements_at_0_K_eV": {"N": -1.03, "O": -4.16}, "in_equilibrium_with": ["N₂ gas at 1000 K and 1 bar", "solid Zr₂ON₂ from the Materials Project"]}, "unpaired_electrons": {"+3": null, "+2": null, "+1": null, "-1": 0}, "capture_of_a_carrier": {"charge_before": 0, "captures": "electron", "zero_phonon_line_eV": 3.76, "relaxation_energy_eV": 1.15, "mean_phonon_energy_meV": 56, "huang_rhys_factor": null, "classical_barrier_to_nonradiative_capture_eV": null, "emission_peak_if_radiative_eV": 2.61, "emission_width_at_300_K_eV": 0.67}}, "ground_state": {"method": "r²SCAN", "program": "our DFT code", "energy_above_hull_meV_per_atom": 0, "magnetic_order": "none"}, "notes_on_the_results": {"notes": ["Charges from +3 to −1 were calculated, in a supercell of 72 atoms whose images lie 9.6 Å apart. There, at one mean-value k-point, away from Γ, VASP relaxed 19 defect structures with PBEsol, and then, with r²SCAN, the best at each charge that the defect held. A relaxation stops, often at its first step in the second functional, once it is predicted to gain under 4 meV more in the first or 8 meV in the second, and that gain is counted. One that runs out of steps may have up to 50 meV left. The size correction (after Kumagai and Oba) uses a static permittivity of 17 to 23 by axis. Of two sites it is on the one that is lowest at a charge of −1, by 0.47 eV in PBEsol. Its other charges were started only there, and on another site its levels may differ.", "Aligned by the mean electrostatic potential, HSE06's valence-band top lies 0.70 eV below r²SCAN's, and its conduction-band bottom 0.36 eV above r²SCAN's, whose gap is 4.15 eV with the supercell's settings. Unless it is said below, a deep level stays put while those edges move, so its depth changes by that edge's shift.", "The formation energies and levels are from single points in our DFT code with r²SCAN, at the same k-point, on the structures that VASP relaxed: the perfect cell's and the defect's at charges of +3, +2, +1, 0 and −1. The elements' energies are our DFT code's too, as the chemical potentials are. The structures, the spins, the orbitals that decide which states count and the relaxation that follows a capture are VASP's. So are r²SCAN's own gap and band edges above.", "A charge between +1 and −1 may be stable too.", "At a charge of −1, it has 4 Zr at 2.11 to 2.19 Å and 2 O at 2.59 to 2.64 Å, where O had 4 Zr at 2.15 to 2.27 Å and 2 O at 2.55 to 2.59 Å. At a charge of +1, it has 2 O at 1.53 to 2.70 Å and 4 Zr at 2.14 to 2.35 Å, where O had 4 Zr at 2.15 to 2.27 Å and 2 O at 2.55 to 2.59 Å, and lies 0.3 Å off the site, and one O atom has moved 0.8 Å towards the defect's site. At a charge of +2, with one unpaired electron and 82% of the atoms' spin on one N and one O, it has 2 O at 1.38 to 2.64 Å and 2 Zr at 2.16 to 2.22 Å, where O had 4 Zr at 2.15 to 2.27 Å and 2 O at 2.55 to 2.59 Å (of which 2 Zr are now 2.52 to 2.66 Å away), and lies 0.6 Å off the site. At a charge of +3, it has 1 O at 1.27 Å and 2 Zr at 2.21 to 2.34 Å, where O had 4 Zr at 2.15 to 2.27 Å and 2 O at 2.55 to 2.59 Å (of which 2 Zr are now 3.01 to 3.43 Å away and 1 O is now 3.05 Å away), and lies 1.5 Å off the site, and one Zr atom has moved 0.8 Å away from the defect's site.", "At a charge of 0 the defect can capture an electron from the conduction-band bottom, which frees 3.76 eV. The atoms then move, by 2.2 amu^½ Å in mass-weighted distance, and give 1.15 eV to phonons, so the emission peaks at 2.61 eV. Of that relaxation, 0.33 eV is the correction for the cell's size, mostly for the ions' polarisation beyond it. The motion and its forces are only those within the cell. By the forces that set off that motion, the phonons' mean energy is 56 meV. That makes the band 0.60 eV wide at half its height in the cold, and 0.67 eV at 300 K. The classical barrier to capture and the Huang–Rhys factor are too sensitive to the small forces that were left on the initial structure to be given. Any error in HSE06's gap passes into these energies. This capture is at the level (0/−1), 1.45 eV above the valence-band top and 3.76 eV below the conduction-band bottom. That isn't among the levels above, since the state at a charge of 0 didn't come out stable. In that state, with one unpaired electron and 63% of the atoms' spin on one N, it has 4 Zr at 2.18 to 2.41 Å and 3 O at 2.54 to 2.66 Å, where O had 4 Zr at 2.15 to 2.27 Å and 3 O at 2.55 to 2.67 Å. Stiff modes rule the phonons' mean energy, so a Huang–Rhys factor made from it would be a lower bound. In our tests in GaN, this method's emission peaks were 0.15 to 0.9 eV too low.", "N₂ and O₂ are taken as no richer than at 1000 K and 1 bar, and all else is at 0 K. With the Fermi level near enough to the valence-band top, or less than 1.26 eV below the conduction-band bottom, its energy is below zero, so it would form until it had pushed the Fermi level back.", "Only the nearest neighbours are listed, so longer bonds may be left out. HSE06 often makes so wide a gap too narrow, by a few tenths of an eV or, in the widest, by over 2 eV, so levels may lie further from one edge or both than is given, and one just inside the true gap may be missed. The edges' error also passes into the formation energies of charged states, and of those with a shallow or localised carrier.", "With two or more holes, this defect may have a lower structure than the search found, since the atoms around it can then bond or move in more ways than were tried. So the values that this is likeliest to change aren't given, and the others are for the structures that were found.", "The remaining notes are on the crystal's structure and ground state.", "The crystal's relaxation moved far from the starting structure."]}, "run_times": {"this_property": ["Our DFT code, r²SCAN single point (12 atoms, 72 k-points): 22 s on 4 vCPUs (Intel Xeon).", "Our DFT code, HSE06 single point with band energies (12 atoms, 40 k-points, bands at 3 k-points): 31 s on 16 vCPUs (AMD EPYC).", "Our DFT code, r²SCAN single point with band energies (12 atoms, 126 k-points, bands at 4 k-points): 12 s on 4 vCPUs (Intel Xeon).", "Our DFT code, r²SCAN DFPT Γ-point phonons, permittivity and Born charges with their ground state (12 atoms, 72 k-points, further k-points of its own for the field's response): 23 s on 16 vCPUs (AMD EPYC).", "pydefect, finite-size charge corrections, 22 runs: 2 to 3 s each on 4 vCPUs, summing to 56 s.", "Our DFT code, r²SCAN single point, 6 runs (72 atoms, 1 k-point): from 15 s to 38 s (spin-polarised, charged cell) on 4 vCPUs (Intel Xeon), summing to 2.5 min.", "Its runs, timed or not, include those on the perfect crystal, and any on an element, but not those behind its hull of competing phases."]}}